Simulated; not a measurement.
{"formula": "YAg2GaS4", "space_group": "P1", "property": "point defect", "of": {"defect": "Zr on Y's site", "site": ["Y", "1a", 0.3793, 0.5927, 0.9736]}, "method": {"name": "r²SCAN supercell at one k-point, searched from several starting structures in PBEsol, corrected for its size, and set against HSE06's band edges", "program": "VASP 6.6.1, with our DFT code for the band edges and the permittivity, and pydefect 0.10.1 for the correction"}, "notes": ["Charges from +1 to −1 were calculated, in a supercell of 64 atoms whose images lie 12.2 Å apart. There, at one mean-value k-point, away from Γ, VASP relaxed twelve defect structures with PBEsol, and then, with r²SCAN, the best at each charge that the defect held. A relaxation stops, often at its first step in the second functional, once it is predicted to gain under 4 meV more in the first or 8 meV in the second, and that gain is counted. One that runs out of steps may have up to 50 meV left. The size correction (after Kumagai and Oba) uses a static permittivity of 10.6 to 13.5 by axis. Of two sites it is on the one that is lowest at a charge of +1, by 0.17 eV in PBEsol. Its other charges were started only there, and on another site its levels may differ.", "Where Zr has a partly filled d or f shell, its levels are less sure, since r²SCAN misplaces such a shell.", "Only the nearest neighbours are listed, so longer bonds may be left out.", "The remaining notes are on the crystal's structure and ground state.", "r²SCAN puts Cu's and Ag's filled d levels too high, so such a compound's gap is typically 0.6 to 1.1 eV too narrow, and can close."], "caution": "Some of these results are doubtful; see the notes after them.", "values": {"host_band_gap_eV": 1.76, "stable_charges": null, "transition_levels": [{"charges": "+1/0", "above_valence_band_eV": null, "below_conduction_band_eV": null}], "formation_energy_with_fermi_level_at_valence_band_top_eV": {"+1": -0.57, "0": null}, "formation_energy_with_fermi_level_in_mid_gap_eV": 0.31, "growth_for_these_energies": {"favours_the_defect": "most", "chemical_potentials_from_elements_at_0_K_eV": {"Zr": -4.75, "Y": -5.51}, "in_equilibrium_with": ["the phases into which the crystal would decompose, in its place", "elemental Ag", "solid YAgS₂ (structure by analogy)", "solid YAgZrS₄ from Alexandria"]}, "unpaired_electrons": {"+1": 0, "0": 1}}, "structure": {"cell": {"a": 7.535, "b": 7.786, "c": 7.801, "alpha": 103.25, "beta": 109.99, "gamma": 112.96}, "sites": [["Ag", "1a", 0, 0, 0], ["Ag", "1a", 0.2212, 0.9388, 0.4368], ["Ag", "1a", 0.4782, 0.1818, 0.1636], ["Ag", "1a", 0.7244, 0.4127, 0.9578], ["Y", "1a", 0.3793, 0.5927, 0.9736], ["Y", "1a", 0.8565, 0.0787, 0.4417], ["Ga", "1a", 0.4332, 0.5495, 0.5205], ["Ga", "1a", 0.9695, 0.5799, 0.5732], ["S", "1a", 0.2873, 0.372, 0.1832], ["S", "1a", 0.3479, 0.3088, 0.6533], ["S", "1a", 0.3521, 0.7784, 0.6914], ["S", "1a", 0.4241, 0.8868, 0.2559], ["S", "1a", 0.812, 0.7776, 0.6268], ["S", "1a", 0.8255, 0.7899, 0.1558], ["S", "1a", 0.8793, 0.3556, 0.2738], ["S", "1a", 0.929, 0.3911, 0.7578]], "relaxed_in": "r²SCAN", "starting_structure": "a calculated one from the Alexandria database"}, "ground_state": {"method": "r²SCAN", "program": "our DFT code", "energy_above_hull_meV_per_atom": 92, "magnetic_order": "none"}, "notes_on_the_results": {"notes": ["Aligned by the mean electrostatic potential, HSE06's valence-band top lies 0.44 eV below r²SCAN's, and its conduction-band bottom 0.18 eV above r²SCAN's, whose gap is 1.14 eV with the supercell's settings. Unless it is said below, a deep level stays put while those edges move, so its depth changes by that edge's shift.", "At a charge of +1, it has 6 S at 2.43 to 2.74 Å, where Y had 6 S at 2.60 to 2.89 Å. At a charge of −1, it has 6 S at 2.39 to 2.79 Å, where Y had 6 S at 2.60 to 2.89 Å, and 2 S atoms have moved 0.7 to 0.8 Å off their sites.", "These energies put the crystal 92 meV per atom above its competing phases of other formulas, so it is taken as level with them, which narrows the chemical potentials' range or fixes them.", "The following capture's numbers are only for information, and aren't settled, since the energy of one of its two charges isn't. At a charge of 0 the defect can capture a hole from the valence-band top, which frees 1.50 eV. The atoms then move, by 8.8 amu^½ Å in mass-weighted distance, and give 0.65 eV to phonons, so the emission peaks at 0.85 eV. Of that relaxation, 0.11 eV is the correction for the cell's size, mostly for the ions' polarisation beyond it. The motion and its forces are only those within the cell. By the forces that set off that motion, the phonons' mean energy is 21 meV, and so the Huang–Rhys factor is 32. That makes the band 0.27 eV wide at half its height in the cold, and 0.44 eV at 300 K. The two states' parabolas cross 0.28 eV up, which is the classical barrier to capture without light. Any error in HSE06's gap passes into these energies. This capture is at the level (+1/0), 1.50 eV above the valence-band top and 0.25 eV below the conduction-band bottom. That isn't among the levels above, since the state at a charge of 0 misses being stable by 0.20 eV where it comes nearest. In that state the electron traps itself. 30% of its orbital is on one Ga, with 17% on one Zr and 8% on one S nearby. The Ga's 4 bonds to S, of 2.32 to 2.39 Å, lengthen by between 0.16 and 0.25 Å. The Ga moves 0.28 Å relative to those neighbours.", "The charge 0 misses being stable by 0.20 eV. But its electron is taken to move with the conduction-band bottom from r²SCAN to HSE06, which adds 0.18 eV, while those at −1 aren't, in much the same structure. So it may be stable, and its energy and levels aren't settled. Whether a charge more negative than 0 is stable isn't known, since that turns on an energy that this method can't give.", "These numbers aren't settled, and are only for information. The charges that came out stable are +1 and −1. With the Fermi level at the valence-band top, the formation energy came out at 0.94 eV at a charge of 0 and 2.05 eV at −1. A localised carrier's energy is from an orbital of the distorted cell without it, and moves with its band edge from r²SCAN to HSE06. Counted from the valence-band top, the runs put the level (+1/−1) at 1.31 eV.", "With the Fermi level less than 0.57 eV above the valence-band top its energy is below zero, so it would form until it had pushed the Fermi level back. No growth is in equilibrium with so unstable a crystal. Its own atoms' chemical potentials are on average 0.09 eV higher than those that are used, and one element's may be many times that, which would shift the formation energies, but not the levels."], "on_the_method": {"known_error": "Twenty donors' levels were 0.15 eV from measured ones on average, but the seven deeper than 0.1 eV were 0.4 off and the worst 1.4; formation energies were 0.5 eV off for Schottky and Frenkel pairs, nearly all in halides, and a like calculation of neutral oxygen vacancies was 0.8 eV off."}}, "run_times": {"this_property": ["Our DFT code, r²SCAN single point (16 atoms, 3×3×3 k-mesh): 25 s on 4 vCPUs (Intel Xeon).", "Our DFT code, HSE06 single point (16 atoms, 48 k-points): 3.5 min on 32 vCPUs (Intel Xeon).", "Our DFT code, r²SCAN single point with band energies (16 atoms, 4×4×4 k-mesh, bands at 4 k-points): 21 s on 16 vCPUs (Intel Xeon).", "Our DFT code, r²SCAN DFPT Γ-point phonons, permittivity and Born charges with their ground state (16 atoms, 4×4×4 k-mesh, further k-points of its own for the field's response): 5.7 min on 16 vCPUs (Intel Xeon).", "pydefect, finite-size charge corrections, 19 runs: 2 to 5 s each on 4 vCPUs (AMD EPYC), summing to 48 s.", "Its runs, timed or not, include those on the perfect crystal, and any on an element, but not those behind its hull of competing phases."]}}